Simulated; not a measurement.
{"material": "LaPt₅ on 4H-SiC(000-1)", "family": "contacts to silicon carbide", "design": {"semiconductor": "4H-SiC", "face": "(000-1)", "contact": "LaPt5"}, "name": "LaPt₅ on 4H-SiC(000-1)", "semiconductor": "4H-SiC", "semiconductor_face": "(000-1)", "contact": "LaPt5", "contact_structure": "relaxed from COD 1523073", "contact_space_group": "P6/mmm", "spin": "none, so any magnetic order is left out", "terminating_element": null, "segregated_element": null, "method": "Periodic cells of alternating semiconductor and contact, each with two interfaces and its own orientation of the contact, which takes the strain. The learned potential PET-MAD chose each cell's endings and arrangement. Our DFT code then relaxed all but the semiconductor's middle in r²SCAN (PAW, 480 eV). A barrier joins r²SCAN's Fermi level to the bulk's HSE06 band edges through the electrostatic potential in that middle, with spin–orbit coupling in the valence edge. It is the named face's, and the interface energy is the mean of that face's and the opposite one's. The interface energy is against the bulk semiconductor and the strained contact, whose strain energy is the learned potential's, at the chemical potentials given, which are in the middle of any range that is left free, and against the pure element for any added atoms. That with no reservoir has each cell at the potentials that favour it least, of those that the two crystals allow. A relaxation has settled once its forces are under 0.12 eV/Å and the next step promises under 0.03 eV, or once they are under 0.35 eV/Å and two steps have gained under 0.03 eV.", "check_against_measurements": {"summary": "This method failed its comparison with measurements on such contacts. Against 8 published barriers of cleanly laid or reacted contacts on bare 6H-SiC, it was 0.39 eV off (root mean square), and 0.18 eV too high on average. Seven more, on oxygen-covered 3C-SiC, were 0.71 eV too low. Over all 15, the difference between two contacts was 0.51 eV off, which is worse than the 0.41 eV of predicting none, and had the right sign in only 12 of 23 pairs that differ by 0.2 eV or more. Most compounds, and interface energies, are unchecked. The calculated gaps are 0.11 to 0.14 eV under the measured ones in Hara's thesis (Kyoto University). So these values are this method's, and aren't known to be a real contact's.", "properties": {}}, "notes": ["with one cell, the barrier is that of the arrangement found, and another search could give a different one", "on this polar face the barrier is rough, as the potential's slope in the semiconductor's middle is followed in a straight line to the face", "every interface is clean and at 0 K; the search lets the outer 3 to 4 Å of each crystal mix, which for a reactive metal can take up most or all of the contact, as that may be only 11 Å thick", "the search is short and can miss the lowest arrangement, and the barriers have no image lowering or band bending", "the k-mesh is shifted to leave out the zone's centre, so states at a band's very edge aren't sampled; a negative barrier means that the Fermi level lies in the band, and its size is rough", "VASP supplied the band edges' small steps from the k-mesh to the true extrema, and the spin–orbit shift", "the search could add or remove outer atoms, so the element that meets the contact needn't be the one that usually ends this face"], "electron_barrier_eV": 1.22, "hole_barrier_eV": 1.92, "hse06_band_gap_eV": 3.14, "interface_energy_J_per_m2": 0.2, "interface_energy_with_no_reservoir_J_per_m2": 1.16, "values_are": "means over the cells", "cells_without_a_result": 0, "barrier_standard_error_eV": 0.27, "barrier_standard_error_is": "from the 0.27 eV by which such a contact's cells usually scatter", "chemical_potentials_against_the_elements_eV": {"Si": -0.36, "C": -0.36, "La": -2.51, "Pt": -0.5}, "cells": [{"contact_face": "(0001)", "contact_strains_percent": [-1.8, -1.8], "area_angstrom2": 24.6, "formula": "C24La3Pt18Si28", "electron_barrier_eV": 1.22, "hole_barrier_eV": 1.92, "interface_energy_J_per_m2": 0.2, "rough_electron_barrier_at_the_opposite_face_eV": 1.74, "k_mesh": [6, 6, 1], "largest_force_eV_per_angstrom": 0.049, "relaxation_settled": true, "thickest_mixed_layer_angstrom": 0.7, "contact_atoms": 21, "contact_atoms_over_3.6_angstrom_from_the_semiconductors": 12, "structure_from_the_learned_potential": {"lattice_angstrom": [[4.614, 2.664, 0.0], [-4.614, 2.664, 0.0], [0.26, 1.612, 37.788]], "species": ["La", "Pt", "Pt", "Si", "Pt", "Pt", "Pt", "Si", "Si", "Si", "C", "C", "C", "Si", "Si", "Si", "C", "C", "C", "Si", "Si", "Si", "C", "C", "C", "Si", "Si", "Si", "C", "C", "C", "Si", "Si", "Si", "C", "C", "C", "Si", "Si", "Si", "C", "C", "C", "Si", "Si", "Si", "C", "C", "C", "Si", "Si", "Si", "C", "C", "C", "Si", "Si", "Si", "Pt", "Pt", "Pt", "Pt", "Pt", "La", "Pt", "Pt", "Pt", "La", "Pt", "Pt", "Pt", "Pt", "Pt"], "cartesian_positions_angstrom": [[-0.279, 1.944, -15.7], [-3.354, 1.95, -15.173], [2.795, 1.938, -15.173], [-2.865, 3.437, -13.294], [1.653, 3.085, -12.784], [-0.301, 5.028, -12.783], [-0.962, 2.34, -12.602], [1.542, 2.701, -10.446], [-0.026, 5.312, -10.445], [-1.51, 2.652, -10.352], [-3.08, 3.558, -9.83], [3.078, 3.546, -9.735], [0.01, 3.558, -9.735], [-3.079, 3.556, -7.905], [3.075, 3.55, -7.863], [0.004, 3.556, -7.863], [0.004, 1.775, -7.252], [-1.544, 4.436, -7.25], [-3.074, 1.786, -7.25], [0.003, 1.776, -5.357], [1.538, 4.446, -5.356], [-1.542, 4.439, -5.357], [1.537, 0.89, -4.717], [-1.538, 0.889, -4.723], [-0.001, 3.554, -4.723], [1.538, 0.888, -2.832], [-1.538, 0.888, -2.832], [0.0, 3.552, -2.832], [-1.538, 2.664, -2.209], [0.0, 0.0, -2.209], [1.538, 2.664, -2.209], [-1.538, 2.664, -0.315], [0.0, 0.0, -0.315], [1.538, 2.664, -0.315], [1.538, 0.888, 0.315], [-1.538, 0.888, 0.315], [0.0, 3.552, 0.315], [1.538, 0.888, 2.203], [-1.538, 0.888, 2.203], [0.0, 3.552, 2.203], [0.0, 1.776, 2.826], [1.538, 4.44, 2.826], [-1.538, 4.44, 2.826], [0.0, 1.77, 4.717], [1.541, 4.44, 4.717], [-1.542, 4.441, 4.717], [1.538, 0.886, 5.37], [-1.538, 0.887, 5.369], [-0.001, 3.55, 5.33], [-0.001, 3.55, 7.197], [-1.538, 0.886, 7.262], [1.538, 0.886, 7.263], [1.529, 2.666, 7.868], [-1.53, 2.666, 7.87], [-4.614, 2.652, 7.869], [1.234, 2.838, 9.723], [-1.235, 2.837, 9.723], [-0.001, 4.976, 9.725], [-0.002, 1.432, 11.197], [2.775, 1.944, 11.197], [-2.779, 1.946, 11.199], [-1.532, 0.885, 13.477], [1.538, 0.887, 13.477], [-0.0, 3.549, 13.782], [-2.281, 2.229, 15.764], [2.287, 2.23, 15.764], [0.004, 0.856, 15.765], [-0.001, 3.552, 17.971], [-1.533, 0.886, 18.021], [1.542, 0.886, 18.022], [-2.315, 2.225, 20.285], [2.289, 2.226, 20.264], [-0.012, 0.882, 20.285]]}, "structure_relaxed_in_r2scan": {"lattice_angstrom": [[4.614, 2.664, 0.0], [-4.614, 2.664, 0.0], [0.282, 1.6, 37.736]], "species": ["La", "Pt", "Pt", "Si", "Pt", "Pt", "Pt", "Si", "Si", "Si", "C", "C", "C", "Si", "Si", "Si", "C", "C", "C", "Si", "Si", "Si", "C", "C", "C", "Si", "Si", "Si", "C", "C", "C", "Si", "Si", "Si", "C", "C", "C", "Si", "Si", "Si", "C", "C", "C", "Si", "Si", "Si", "C", "C", "C", "Si", "Si", "Si", "C", "C", "C", "Si", "Si", "Si", "Pt", "Pt", "Pt", "Pt", "Pt", "La", "Pt", "Pt", "Pt", "La", "Pt", "Pt", "Pt", "Pt", "Pt"], "cartesian_positions_angstrom": [[-0.281, 1.949, -15.66], [-3.355, 1.964, -15.163], [2.808, 1.933, -15.159], [-2.838, 3.428, -13.25], [1.672, 3.065, -12.784], [-0.27, 5.026, -12.798], [-0.932, 2.325, -12.578], [1.535, 2.697, -10.446], [-0.031, 5.314, -10.452], [-1.52, 2.654, -10.35], [-3.085, 3.557, -9.833], [3.072, 3.547, -9.736], [0.003, 3.559, -9.737], [-3.081, 3.556, -7.906], [3.073, 3.55, -7.862], [0.001, 3.556, -7.862], [0.002, 1.775, -7.248], [-1.546, 4.436, -7.247], [-3.076, 1.785, -7.248], [0.003, 1.775, -5.355], [1.537, 4.445, -5.355], [-1.543, 4.438, -5.355], [1.537, 0.889, -4.715], [-1.539, 0.889, -4.721], [-0.001, 3.552, -4.721], [1.538, 0.888, -2.832], [-1.538, 0.888, -2.832], [0.0, 3.552, -2.832], [-1.538, 2.664, -2.209], [0.0, 0.0, -2.209], [1.538, 2.664, -2.209], [-1.538, 2.664, -0.315], [0.0, 0.0, -0.315], [1.538, 2.664, -0.315], [1.538, 0.888, 0.315], [-1.538, 0.888, 0.315], [0.0, 3.552, 0.315], [1.538, 0.888, 2.203], [-1.538, 0.888, 2.203], [0.0, 3.552, 2.203], [0.0, 1.776, 2.826], [1.538, 4.44, 2.826], [-1.538, 4.44, 2.826], [-0.0, 1.771, 4.72], [1.541, 4.442, 4.72], [-1.542, 4.442, 4.72], [1.538, 0.888, 5.366], [-1.538, 0.888, 5.366], [-0.0, 3.551, 5.329], [0.0, 3.551, 7.198], [-1.538, 0.886, 7.265], [1.538, 0.887, 7.265], [1.529, 2.667, 7.864], [-1.53, 2.667, 7.863], [-4.614, 2.652, 7.863], [1.224, 2.844, 9.718], [-1.227, 2.842, 9.718], [-0.0, 4.961, 9.718], [-0.001, 1.427, 11.191], [2.774, 1.949, 11.199], [-2.776, 1.95, 11.198], [-1.53, 0.893, 13.484], [1.524, 0.885, 13.484], [-0.002, 3.548, 13.818], [-2.288, 2.224, 15.767], [2.286, 2.224, 15.758], [-0.001, 0.858, 15.782], [0.003, 3.549, 17.954], [-1.542, 0.883, 18.015], [1.549, 0.882, 18.015], [-2.3, 2.236, 20.274], [2.272, 2.239, 20.249], [-0.011, 0.87, 20.255]]}}], "notes_on_the_results": {"notes": ["the search could add or remove atoms at the chemical potentials given, as if from a reservoir, and the interface energy includes what that gained; had the two crystals been their only source, with pure elements left over, the same cells would give 1.16 J/m², or less if those elements reacted in turn"]}, "run_times": ["structure search with the learned potential PET-MAD, 2 runs (73 to 144 atoms): 316 to 530 s each on 16 vCPUs (Intel Xeon).", "r²SCAN relaxation in our DFT code (73 atoms): 89 s on 16 vCPUs (Intel Xeon).", "r²SCAN single point in our DFT code (73 atoms): 159 s on 16 vCPUs (AMD EPYC)."]}